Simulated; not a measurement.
{"formula": "ZnCN2", "space_group": "I-42d", "property": "core-level shift in X-ray photoemission", "of": {"line": "N 1s", "reference": "TiN, in space group 225"}, "method": {"name": "r²SCAN without spin–orbit coupling, with a core electron taken out of one atom in a supercell of 48 atoms, and the valence electrons relaxed (ΔSCF). Our own script subtracts the reference crystal's result", "program": "VASP 6.6.1, with our DFT code and pydefect 0.10.1 for a charged supercell's images", "known_error": "In our tests on 31 lines of mostly covalent crystals with a gap and no oxygen or halogen, it missed the measured shifts by 0.3 eV on average, usually too high, and by about 0.9 in diamond, AlN and ZnS, while in ionic oxides most shifts were about 1 eV too high."}, "notes": ["The hole leaves the supercell charged. The screening part includes a correction of +0.72 eV for its periodic images, with the electrons' permittivity of 2.9 to 4.6 that our DFT code gives in r²SCAN.", "Counted from the valence band's top, as the known error's measurements of such crystals are too, a shift tells as much of that top as of the atom's charge. Counted from the Fermi level, as most spectra are, the line would lie higher by up to that top's real distance from the conduction band. The top is r²SCAN's, whose error differs between kinds of state, so a small shift between two crystals with unlike tops may be the functional's.", "A positive shift is a higher binding energy than the reference's. The initial-state part is from the level's depth in the ground state, and the screening part is positive where the hole is screened less well than in the reference. Satellites, vibrations and surfaces are left out.", "The level's depth is from the crystal's own cell, and the screening part from two runs of the supercell with the same settings, with the hole and without. There the hole's atom is a species of its own, and the others may have softer PAW files.", "The reference was calculated at its measured structure.", "The remaining notes are on the crystal's structure and ground state.", "The gap in r²SCAN is typically 20 to 30% too narrow, by our tests."], "caution": "The crystal's structure or ground state is in some doubt; see the notes after the results.", "values": {"binding_energy_from_the_valence_band_top_eV": 396.95, "binding_energy_shift_eV": -0.22, "initial_state_part_eV": -2.12, "screening_part_eV": 1.89, "counted_from": "the valence band's top", "reference_counted_from": "the Fermi level"}, "structure": {"cell": {"a": 8.786, "c": 5.411}, "sites": [["Zn", "8d", 0.0464, 0.25, 0.125], ["C", "8d", 0.5685, 0.25, 0.125], ["N", "16e", 0.0723, 0.6912, 0.4202]], "relaxed_in": "r²SCAN", "starting_structure": "a measured one from the Crystallography Open Database"}, "ground_state": {"method": "r²SCAN", "program": "our DFT code", "energy_above_hull_meV_per_atom": 0, "magnetic_order": "none"}, "notes_on_the_results": {"notes": ["The remaining notes are on the crystal's structure and ground state.", "Learned potentials relaxed some other structures of this formula and put them higher, and DFT didn't calculate them, so one may still be lower."]}, "run_times": {"this_property": ["Our DFT code, r²SCAN DFPT permittivity and Born charges with their ground state (16 atoms, 45 k-points, 45-point k-mesh for the density and further k-points of its own for the field's response): 8 s on 16 vCPUs (AMD EPYC).", "pydefect, image-charge correction: 1 s on 4 vCPUs (AMD EPYC).", "Its runs, timed or not, include those on its reference."]}}